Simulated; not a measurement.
{"formula": "Sc3Hf3FeTe2", "space_group": "Amm2", "property": "magnetic moments under pressure", "method": {"name": "r²SCAN, from cells of slightly less and more volume with the shape and atoms relaxed, at 0 K", "program": "dft", "known_error": "In our tests of r²SCAN on three strongly magnetic metals, the net moment's fall with pressure was within 12% of the measured one in two of them, but three times too small in YFe₂, and in 29 crystals whose d ln m/d ln V was 1 or more, another meta-GGA found no magnetic order in half, and typically differed by a factor of two in the rest."}, "notes": ["The values leave out spin–orbit coupling.", "The remaining notes are on the crystal's structure and ground state.", "r²SCAN can give a metal moments that are too large, or that the real one lacks, and can choose the wrong order."], "caution": "The crystal's structure or ground state is in some doubt; see the notes after the results.", "values": {"log_moment_slope_with_log_volume": 2.64, "hydrostatic_bulk_modulus_GPa": 88.9}, "structure": {"cell": {"a": 3.684, "b": 13.522, "c": 7.676}, "sites": [["Sc", "2a", 0, 0, 0], ["Sc", "4d", 0, 0.1979, 0.4075], ["Hf", "2b", 0.5, 0, 0.3723], ["Hf", "4e", 0.5, 0.1183, 0.7189], ["Fe", "2a", 0, 0, 0.6197], ["Te", "4e", 0.5, 0.1663, 0.1046]], "relaxed_in": "r²SCAN", "starting_structure": "a calculated one from the Open Quantum Materials Database"}, "ground_state": {"method": "r²SCAN", "program": "dft", "energy_above_hull_meV_per_atom": 69, "magnetic_order": "ferromagnetic", "kind_of_order_is_decided_in_this_method": false}, "notes_on_the_results": {"notes": ["With 2% less and more volume (steps of 0.02 in ln V), and the shape and atoms relaxed, in the same magnetic order, the pressure changes by +1.86 and −1.69 GPa, which is a bulk modulus of 88.9 GPa. Each 1% of volume changes a by 0.51%, b by 0.24% and c by 0.26%.", "The integral of the spin density's size, which is 0.28 μB per atom, changes by −5.34% when squeezed and by +5.23% when stretched, so d ln m/d ln V is 2.64. The net moment changes by −0.092 and +0.083 μB per formula unit.", "The remaining notes are on the crystal's structure and ground state.", "The crystal's relaxation began in space group P-62m with 9 atoms in the primitive cell, and didn't keep that symmetry.", "The magnetic order is undecided, since the lowest states are too close to rank with confidence."]}, "run_times": {"this_property": ["r²SCAN relaxation in a fixed cell, 6 runs (18 atoms, 240 k-points, spin-polarised): from 6.7 min (2 steps) to 10 min (6 steps) on 16 vCPUs (Intel Xeon), summing to 53 min."]}}